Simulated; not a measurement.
{"what": "The passage of one Sr atom through monolayer h-BN with a 21.8° tilt boundary of pentagons and heptagons, with B–B bonds.", "series": ["Metals through monolayer h-BN with a 21.8° tilt boundary of pentagons and heptagons, with B–B bonds (the metal changes)", "Sr through openings in monolayer h-BN (the opening changes)"], "method": "Plane-wave PAW DFT in our DFT code, with a smooth cutoff about 510 eV, Gaussian smearing of 0.01 eV, a dipole correction and a search for lower electronic states at each minimum and top. Structures, and every value that names no other method, are from r²SCAN+rVV10 on Γ alone, at its own lattice constant. The values of HSE06+rVV10, rev-vdW-DF2, RPBE are single points at those structures, and not their own minima or saddles. HSE06's rVV10 has our DFT code's own fitted damping. RPBE has no dispersion. The periodic cell is neutral, with one guest, and the sheet free-standing, with no substrate, metal film or field. Energies are static, with no zero-point or thermal terms, and with collinear spin and no spin–orbit coupling.", "search": "The learned potential PET-MAD-S 1.6 proposed the structures: it dropped the atom on up to ten spots of each face (or of one, where they're alike) and put it at 16 random places in the sheet, all within 2.3 Å of the defect's middle, and relaxed 8 ways through, of which 3 had their minima relaxed in DFT. The minima and tops given here were then relaxed in r²SCAN+rVV10, with every atom free and the cell fixed, the tops by a climbing elastic band. The atom was also dropped into the widest channel in r²SCAN+rVV10 itself. The path is the lowest over all those hops, which may be joined through copies by symmetry. Hops that looked far lower than the highest weren't climbed. No path was tried on which the atom stays behind in place of one of the sheet's, so a lower route may exist.", "lab_check": "The barriers are unchecked, as we found no measured one for a metal's passage through a known opening. Against related measurements, mostly on supported sheets or bulk crystals, r²SCAN+rVV10 missed two of our marks. Taking a top under the free atom's energy plus 0.3 eV as passable, it gave 4 of 5 reported outcomes (3 of them inferred with DFT's help), but not the only one that was blocked, Au at bilayer silica. For K on graphene it gave a binding 46% (0.46 eV) stronger, and a height just over 7% lower, than those on graphite, against marks of 25% and 7%. It met our marks on 6 bond lengths in graphene's holes (1.2% off on average; 4 are EXAFS fits of N-doped carbon powders) and on adatoms' sites and magnetism (5 of 6 right, but not Co's site).", "known_errors": "The search can miss a lower path or minimum. A second one, with other random starts and twice the effort, moved 5 of 58 random cases' barriers by over 0.1 eV: one down by 0.4 eV (53%), and four up by 8 to 14%. Another learned potential led DFT to a barrier over 0.1 eV lower in 2 of 27 (by 4 to 5%), and to such a deeper minimum in 1 of 28 (by 7% of its binding). Cells about twice as large moved 10 barriers by 0.05 eV on average (1.5% of their mean, but 45% of the smallest), and their binding energies by up to 7%, though the cases that depend most on the k-mesh weren't among them. In 4 cases VASP, on the same structures, differed by up to 0.02 eV in the barrier (at most 8%) and up to 0.13 eV in the binding energy (29% of that one).", "definitions": "A minimum counts if the guest has pulled none of the sheet's atoms from its place and lies within 3.1 Å of the defect's axis, or else only where no other was found. A landing is the lowest such one that an atom dropped from that side relaxed into, which can lie within the sheet, or at which the proposed paths stopped at over 0.5 Å from the middle on that side, if the way from there has the same top. A barrier is the path's top over that landing, so it leaves out the energy to get away again afterwards. The binding energy is the free atom's and the empty sheet's, less that of the deepest minimum that counts, which needn't lie on the path. A height is over the sheet's middle plane, as that lies about the atom. The solid metal is fcc Sr.", "empty_sheet": {"cell": "B48N48", "unstrained_lattice_constant_A": 2.499, "faces_are_alike": false, "widest_straight_channel_radius_to_the_nuclei_A": 1.59, "buckling_A": 2.13, "cell_moment_muB": {"r²SCAN+rVV10": 0.0, "HSE06+rVV10": 0.0, "rev-vdW-DF2": 0.0, "RPBE": 0.0}, "highest_filled_and_lowest_empty_level_from_the_upper_vacuum_eV": {"r²SCAN+rVV10": [-5.38, -2.05], "HSE06+rVV10": [-5.95, -1.81]}, "about": "The cell holds two opposed boundaries, 9.7 Å apart, and its sides were relaxed before the guest came. The second has the other element's like bonds, and the levels can be its."}, "free_atom_moment_muB": {"r²SCAN+rVV10": 0.0, "HSE06+rVV10": 0.0, "rev-vdW-DF2": 0.0, "RPBE": 0.0}, "outcome": "In r²SCAN+rVV10 the cell's moment is 2 μB at the upper landing and 0 at the top, so the barrier assumes that the spin changes freely on the way.", "energies": {"barrier_from_above_eV": {"r²SCAN+rVV10": 6.65, "HSE06+rVV10": 6.9, "rev-vdW-DF2": 6.51, "RPBE": 6.37}, "barrier_from_below_eV": {"r²SCAN+rVV10": 6.67, "HSE06+rVV10": 6.9, "rev-vdW-DF2": 6.58, "RPBE": 6.19}, "binding_energy_eV": {"r²SCAN+rVV10": 0.69, "HSE06+rVV10": 0.44, "rev-vdW-DF2": 0.45, "RPBE": -0.21}, "top_over_the_free_atom_eV": {"r²SCAN+rVV10": 5.98, "HSE06+rVV10": 6.47, "rev-vdW-DF2": 6.13, "RPBE": 6.4}, "deepest_minimum_over_the_solid_metal_eV": {"r²SCAN+rVV10": 1.29}, "top_over_the_solid_metal_eV": {"r²SCAN+rVV10": 7.96}, "deepest_minimum_over_an_adatom_on_the_perfect_sheet_eV": {"r²SCAN+rVV10": -0.46, "HSE06+rVV10": -0.2, "rev-vdW-DF2": -0.22, "RPBE": 0.08}, "top_over_an_adatom_on_the_perfect_sheet_eV": {"r²SCAN+rVV10": 6.2, "HSE06+rVV10": 6.7, "rev-vdW-DF2": 6.35, "RPBE": 6.27}}, "agreement": {"barrier_from_above": "The 4 functionals span 0.53 eV (8% of r²SCAN+rVV10's value), and agree on the sign.", "binding_energy": "The 4 functionals span 0.90 eV (130% of r²SCAN+rVV10's value), and differ in sign.", "top_over_the_free_atom": "The 4 functionals span 0.49 eV (8% of r²SCAN+rVV10's value), and agree on the sign."}, "rates": {"about": "log₁₀ of the passages a second of an atom at the upper landing, by Arrhenius's law with an assumed, and not calculated, attempt frequency of 10¹³ per second. It leaves out getting away on the far side, and the atom's leaving by easier ways.", "at_100_C": {"r²SCAN+rVV10": -76.8, "HSE06+rVV10": -80.2, "rev-vdW-DF2": -74.9, "RPBE": -73.0, "spread_in_decades": 7.2}, "at_400_C": {"r²SCAN+rVV10": -36.8, "HSE06+rVV10": -38.7, "rev-vdW-DF2": -35.7, "RPBE": -34.7, "spread_in_decades": 4.0}}, "landing_from_above": {"height_A": 2.7, "nearest_neighbours_A": {"N": [2.75, 2.75], "B": [2.87, 2.87, 2.89]}, "guest_hirshfeld_moment_muB": 1.07, "guest_bader_charge_e": 0.8, "largest_move_of_a_sheet_atom_A": 0.07, "cell_moment_muB": {"r²SCAN+rVV10": 2.0, "HSE06+rVV10": 0.0, "rev-vdW-DF2": 0.0, "RPBE": 0.0}, "highest_filled_and_lowest_empty_level_from_the_upper_vacuum_eV": {"r²SCAN+rVV10": [-3.05, -2.1], "HSE06+rVV10": [-3.41, -2.33]}}, "landing_from_below": {"height_A": -2.27, "nearest_neighbours_A": {"B": [2.67, 2.67]}, "guest_hirshfeld_moment_muB": 0.57, "guest_bader_charge_e": 0.86, "largest_move_of_a_sheet_atom_A": 0.18, "cell_moment_muB": {"r²SCAN+rVV10": 0.0, "HSE06+rVV10": 0.0, "rev-vdW-DF2": 0.0, "RPBE": 0.0}, "highest_filled_and_lowest_empty_level_from_the_upper_vacuum_eV": {"r²SCAN+rVV10": [-3.28, -2.5], "HSE06+rVV10": [-3.4, -2.36]}}, "top_of_the_path": {"height_A": 0.16, "nearest_neighbours_A": {"N": [2.2, 2.4, 2.41, 2.74, 2.75], "B": [2.38, 2.55, 2.59, 2.61, 2.64, 2.85]}, "guest_hirshfeld_moment_muB": 0.11, "guest_bader_charge_e": 1.45, "sheet_bonds_opened": ["B–N from 1.52 to 4.49 Å"], "largest_move_of_a_sheet_atom_A": 2.72, "cell_moment_muB": {"r²SCAN+rVV10": 0.0, "HSE06+rVV10": 0.0, "rev-vdW-DF2": 0.0, "RPBE": 0.0}, "highest_filled_and_lowest_empty_level_from_the_upper_vacuum_eV": {"r²SCAN+rVV10": [-4.01, -2.77], "HSE06+rVV10": [-4.29, -2.59]}, "energy_of_bending_the_sheet_alone_eV": 9.76}, "path": {"about": "From above to below, in r²SCAN+rVV10. Energies count from the landing from above, and the images' include the smearing's entropy.", "steps": [{"minimum_eV": 0.0, "height_A": 2.7, "nearest_neighbours_A": {"N": [2.75, 2.75], "B": [2.87, 2.87, 2.89]}}, {"hop": "not climbed, as it looked far lower than the highest"}, {"minimum_eV": 0.07, "height_A": 2.57, "nearest_neighbours_A": {"N": [2.77], "B": [2.96, 2.96]}}, {"hop": "climbed", "top_eV": 6.65, "images_height_A": [2.57, 2.59, 2.6, 2.31, 0.16, -2.48, -2.41, -2.38, -2.27], "images_eV": [0.07, 0.18, 0.53, 2.0, 6.65, 2.09, 0.54, 0.11, -0.02], "images_cell_moment_muB": [0.0, 0.0, 0.0, 0.0, 0.0, 0.0, 2.0, 2.0, 0.0]}, {"minimum_eV": -0.02, "height_A": -2.27, "nearest_neighbours_A": {"B": [2.67, 2.67]}}], "crosses_this_far_from_the_axis_A": 1.1, "higher_paths_tops_eV": [6.92, 7.42]}, "structures": {"about": "Cartesian positions in Å, from r²SCAN+rVV10, of the guest and of 24 of the sheet's atoms about its way.", "cell": [[13.252, 0.0, 0.0], [0.0, 19.331, 0.0], [0.0, 0.0, 14.0]], "empty": ["N 2.84 1.18 1.08", "B 0.93 -3.14 0.40", "B 1.44 0.83 1.02", "B 1.44 -0.83 1.02", "N 0.45 -1.79 0.70", "B 3.67 0.00 1.03", "N 2.84 -1.18 1.08", "B -0.96 -1.41 0.66", "N -3.78 -1.18 1.08", "B -3.30 -2.42 0.64", "N -1.87 -2.55 0.48", "B -2.95 0.00 1.03", "N -1.51 0.00 0.80", "N -3.78 1.18 1.08", "B -3.30 2.42 0.64", "B -1.41 -3.88 0.17", "N -1.87 2.55 0.48", "B -1.41 3.88 0.17", "N 0.45 1.79 0.70", "B -0.96 1.41 0.66", "B 0.93 3.14 0.40", "N 0.00 4.20 0.11", "N 2.35 3.44 0.35", "B 3.33 2.42 0.64"], "landing_from_above": ["Sr 2.37 0.01 3.58", "N 2.86 1.17 1.14", "B 0.92 -3.14 0.42", "B 1.43 0.80 0.99", "B 1.43 -0.80 1.00", "N 0.43 -1.80 0.72", "B 3.70 0.00 1.02", "N 2.86 -1.17 1.15", "B -0.96 -1.41 0.66", "N -3.78 -1.18 1.08", "B -3.30 -2.42 0.64", "N -1.88 -2.55 0.47", "B -2.95 0.00 1.02", "N -1.51 0.00 0.80", "N -3.78 1.18 1.07", "B -3.30 2.42 0.63", "B -1.41 -3.89 0.17", "N -1.88 2.55 0.46", "B -1.41 3.89 0.16", "N 0.44 1.80 0.70", "B -0.96 1.41 0.66", "B 0.92 3.14 0.41", "N 0.00 4.20 0.11", "N 2.35 3.44 0.37", "B 3.33 2.42 0.67"], "landing_from_below": ["Sr 1.65 -0.01 -1.34", "N 2.84 1.16 1.04", "B 0.93 -3.12 0.38", "B 1.42 0.81 1.19", "B 1.42 -0.80 1.20", "N 0.45 -1.76 0.68", "B 3.69 0.00 1.01", "N 2.84 -1.16 1.06", "B -0.97 -1.40 0.66", "N -3.78 -1.17 1.11", "B -3.30 -2.41 0.66", "N -1.87 -2.54 0.48", "B -2.95 0.00 1.04", "N -1.52 0.00 0.80", "N -3.78 1.18 1.09", "B -3.30 2.41 0.63", "B -1.41 -3.88 0.17", "N -1.87 2.54 0.44", "B -1.41 3.88 0.13", "N 0.45 1.77 0.66", "B -0.97 1.40 0.64", "B 0.93 3.12 0.35", "N 0.00 4.18 0.05", "N 2.35 3.42 0.30", "B 3.33 2.40 0.59"], "top_of_the_path": ["Sr -0.88 0.68 0.08", "N 2.90 1.01 -0.83", "B 0.86 -3.06 0.88", "B 1.48 0.78 -0.88", "B 1.34 -0.74 0.22", "N 0.34 -1.65 0.88", "B 3.65 -0.01 -0.17", "N 2.75 -1.03 0.33", "B -1.12 -1.50 1.49", "N -3.97 -1.10 1.42", "B -3.42 -2.42 1.35", "N -1.98 -2.66 1.38", "B -3.01 -0.03 1.36", "N -1.72 -0.26 1.88", "N -3.57 1.12 0.41", "B -3.17 2.30 -0.41", "B -1.49 -3.95 1.03", "N -1.85 2.55 -1.07", "B -1.36 3.91 -1.03", "N 0.59 1.79 -1.47", "B -0.88 1.76 -2.03", "B 1.07 3.15 -1.28", "N 0.07 4.21 -1.19", "N 2.48 3.41 -1.09", "B 3.43 2.32 -0.91"]}, "run_times": ["relaxation with r²SCAN+rVV10 in our DFT code (2 atoms): 4 s on 8 vCPUs (AMD EPYC).", "starting structures, relaxed by the learned potential PET-MAD-S 1.6 (96 atoms): 117 s on 4 vCPUs (AMD EPYC).", "relaxation with r²SCAN+rVV10 in our DFT code (96 atoms): 33 s on 16 vCPUs (AMD EPYC).", "r²SCAN+rVV10 relaxations in our DFT code, with searches for lower electronic states, 13 runs (96 to 97 atoms): 25 to 1,409 s each on 16 vCPUs (AMD EPYC, Intel Xeon).", "a search for resting places and paths, by the learned potential PET-MAD-S 1.6 (97 atoms): 1,940 s on 8 vCPUs (AMD EPYC).", "r²SCAN+rVV10 climbing elastic band in our DFT code, with a search for lower electronic states at its top, 3 runs (97 atoms): 2,715 to 5,100 s each on 16 vCPUs (Intel Xeon).", "single points in our DFT code, with searches for lower electronic states, by r²SCAN+rVV10, rev-vdW-DF2, RPBE, 5 runs (1 to 97 atoms): 63 to 970 s each on 16 vCPUs (AMD EPYC, Intel Xeon).", "HSE06+rVV10 single point in our DFT code, started from r²SCAN+rVV10's, with searches for lower electronic states, 3 runs (97 atoms): 23 to 33 s each on one H100.", "single points in our DFT code, with searches for lower electronic states, by r²SCAN+rVV10 (96 atoms): 233 s on 16 vCPUs (Intel Xeon).", "HSE06+rVV10 single point in our DFT code, started from r²SCAN+rVV10's, with searches for lower electronic states, 2 runs (1 to 96 atoms): 14 to 18 s each on one H200.", "r²SCAN+rVV10 relaxation of the solid metal in our DFT code (1 atoms): 63 s on 8 vCPUs (AMD EPYC)."]}